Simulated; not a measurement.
{"formula": "Sr5P2", "space_group": "C2/c", "property": "magnetic ground state among collinear orders", "method": {"name": "r²SCAN+rVV10", "program": "dft", "known_error": "On metals with no moment on V to Ni or in an f shell in our tests, it told rightly whether a magnet has a net moment or is an antiferromagnet in 4 of 7, gave moments to 7 of 18 that have no magnetic order, and made weak magnets' moments several times too large. Its competing phases and elements may have used any of our builds. Put on one zero, their energies agreed within 0.13 meV per atom in nine of ten, but about one magnetic run in fifty ended in another state."}, "notes": ["The moments are spins alone, and a site's is that within a sphere whose radius is about 0.4 of its atom's shortest bond.", "A label such as Sr1 counts that element's sites, in the structure's order."], "caution": "Some of these results are doubtful; see the notes after them.", "structure": {"cell": {"a": 17.216, "b": 7.147, "c": 8.043, "beta": 96.35}, "sites": [["Sr", "4e", 0, 0.0814, 0.25], ["Sr", "8f", 0.0906, 0.4101, 0.9156], ["Sr", "8f", 0.2143, 0.0728, 0.3239], ["P", "8f", 0.1073, 0.191, 0.5891]], "relaxed_in": "r²SCAN+rVV10", "starting_structure": "a calculated one from the Alexandria database"}, "values": {"magnetic_order": "ferrimagnetic", "kind_of_order_is_decided_in_this_method": true, "net_moment_μB_per_formula_unit": 0.0, "site_moments_μB": {"Sr1": 0.02, "Sr2": 0.03, "Sr3": -0.03, "P": -0.01}, "list_of_orders": [{"order": "the ground state's order (spins opposed in all of the Sr1–Sr3 pairs at 3.70 Å, none of the Sr3–Sr3 pairs at 3.87 Å, none of the Sr1–Sr2 pairs at 3.97 Å and none at 4.00 Å)", "energy_meV_per_magnetic_atom": -15.9}, {"order": "spins opposed in all of the P–Sr2 pairs at 3.08 Å, all of the Sr1–Sr2 pairs at 3.97 Å and half at 4.00 Å", "energy_meV_per_magnetic_atom": -5.0}, {"order": "spins opposed in none of the Sr1–Sr2 pairs at 3.97 Å and 1/3 at 4.00 Å", "energy_meV_per_magnetic_atom": -3.6}, {"order": "parallel spins", "energy_meV_per_magnetic_atom": 0}]}, "ground_state": {"method": "r²SCAN+rVV10", "program": "dft", "energy_above_hull_meV_per_atom": 64}, "notes_on_the_results": {"notes": ["By their coarse meshes of k-points, the list's energies can be several meV off.", "Spins are opposed in all of the Sr1–Sr3 pairs at 3.67 Å and in none of the Sr2–Sr2 pairs at 3.76 Å. Each spin is spread over several atoms or lies between them. The spin density's absolute value adds up to 2.17 μB per formula unit, and the moments within atomic spheres, without their signs, to 0.14. The state that counts as parallel spins has a net moment of 1.94 μB per formula unit, though part of that state's own spin density is opposed, so that its absolute value adds up to 2.58. DFT often gives a metal weak moments that the real one lacks, so this one's may not be real.", "This is the lowest state found from 20 collinear starts. The list's distances and energies, per Sr, are from rougher runs with fewer k-points, on the structure relaxed from parallel spins. With the two compared states relaxed and with the full k-points, this state lies 18.3 meV per Sr below parallel spins. Most of the moment lies outside the spheres of the atoms that count as magnetic, so these energies aren't couplings between those atoms' spins. The list leaves out the starts that lost their opposed spins, or that were compared only on other k-points, and some higher states.", "The ground state's bands, in r²SCAN+rVV10, touch or overlap only slightly, and that functional can close a real gap."]}}